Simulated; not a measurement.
{"formula": "ZnTi3N2", "space_group": "P6_3/mmc", "property": "band gap", "method": {"name": "HSE06, without phonons or spin–orbit coupling", "program": "dft", "known_error": "In our tests HSE06 closed several narrow gaps, of up to 0.3 eV, and an optical one of 0.75 eV. A zero can also be false where the real crystal has a lower symmetry."}, "notes": ["The calculation keeps the crystal's symmetry, so it could miss a gap that needs orbitals or charges to order, or atoms to pair."], "structure": {"cell": {"a": 3.024, "c": 17.977}, "sites": [["Zn", "2b", 0, 0, 0.25], ["Ti", "2a", 0, 0, 0], ["Ti", "4f", "1/3", "2/3", 0.1281], ["N", "4f", "1/3", "2/3", 0.5699]], "relaxed_in": "r²SCAN", "starting_structure": "a calculated one, made by putting other elements into a structure from the Materials Project or the Crystallography Open Database and relaxing it with the learned potential PET-OMat"}, "values": {"band_gap_eV": 0.0}, "ground_state": {"method": "r²SCAN", "program": "dft", "energy_above_hull_meV_per_atom": 43, "band_gap_eV": 0.0, "magnetic_order": "none"}, "run_times": {"this_property": ["HSE06 single point with band energies (12 atoms, 162 k-points, bands at 8 k-points): 2.1 min on 16 vCPUs (AMD EPYC).", "HSE06 single point (12 atoms, 162 k-points): 24 s on 16 vCPUs (AMD EPYC).", "Together these used 40 vCPU-minutes."]}}